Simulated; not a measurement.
{"formula": "Rb2KUTe4", "space_group": "P2/m", "property": "electric field gradients and quadrupole couplings", "method": {"name": "r²SCAN+rVV10", "program": "dft", "known_error": "In our tests on 74 crystals, none a known magnet or with a U, 83 quadrupole couplings lay typically 10% from the measured ones, but small ones can be far off, and in four salts with nearly degenerate d orbitals Fe's Mössbauer splittings were mostly 1.6 to 3 times too large."}, "notes": ["The gradients are for atoms at rest. Vzz is the tensor's principal value of largest size. A coupling is the size of eQVzz/h, for the isotope's tabulated quadrupole moment Q (Stone, IAEA, INDC(NDS)-0833, 2021). A site's number counts its element's sites in the structure's order.", "Spin–orbit coupling is left out, which can move the gradients at and beside U and Te. In our tests it moved some heavy elements' by next to nothing, and Bi's in Bi₂Se₃ by over half.", "The gradients are those of the magnetic state, whose order, uneven filling of the orbitals or slight distortion can give a site a gradient or an asymmetry that the structure's symmetry forbids. Where it makes a site's atoms differ, the largest is given. An NQR line leaves out the hyperfine field of that order, which would split it.", "The remaining notes are on the crystal's structure and ground state.", "A partly filled 5f shell has several states in r²SCAN, and a calculation can end in one that is up to 0.1 eV per atom above the lowest, with another gap and another ranking of the magnetic orders.", "The ground state's moments on uranium are the spins alone, without the orbital moments that spin–orbit coupling brings. The real moments on uranium, and their order, may be quite different, or they may vanish.", "r²SCAN+rVV10 can choose the wrong magnetic order, or give one to a crystal that really has none."], "caution": "Some of these results are doubtful; see the notes after them.", "structure": {"cell": {"a": 8.399, "b": 4.654, "c": 8.667, "beta": 107.26}, "sites": [["Rb", "1a", 0, 0, 0], ["Rb", "1e", 0.5, 0.5, 0], ["K", "1f", 0, 0.5, 0.5], ["U", "1g", 0.5, 0, 0.5], ["Te", "2m", 0.2808, 0, 0.7068], ["Te", "2n", 0.2966, 0.5, 0.3024]], "relaxed_in": "r²SCAN+rVV10", "starting_structure": "a calculated one from the Alexandria database"}, "values": {"sites": {"Rb1": {"Vzz_1e21_V_per_m2": -1.98, "asymmetry": 0.89, "isotope": "87Rb", "quadrupole_coupling_size_MHz": 6.4, "highest_NQR_line_MHz": 3.6}, "Rb2": {"Vzz_1e21_V_per_m2": -3.35, "asymmetry": 0.51, "isotope": "87Rb", "quadrupole_coupling_size_MHz": 10.8, "highest_NQR_line_MHz": 5.64}, "K": {"Vzz_1e21_V_per_m2": -0.93, "asymmetry": 0.79, "Vzz_axis": "at 44° to its shortest bond (to Te)", "isotope": "39K", "quadrupole_coupling_size_MHz": 1.36, "highest_NQR_line_MHz": 0.749}, "U": {"Vzz_1e21_V_per_m2": null}, "Te1": {"Vzz_1e21_V_per_m2": 6.45, "asymmetry": 0.07}, "Te2": {"Vzz_1e21_V_per_m2": -14.6, "asymmetry": 0.17}}}, "ground_state": {"method": "r²SCAN+rVV10", "program": "dft", "energy_above_hull_meV_per_atom": 57, "magnetic_order": "antiferromagnetic"}, "notes_on_the_results": {"notes": ["In 10²¹ V/m², Vzz comes out as −24.4 (asymmetry 0.69) at U. That isn't given as a value, since the f shell may be partly filled, and this calculation can't be relied on for which of its orbitals are filled.", "Where the asymmetry is near 1, Vzz's sign and axis say little.", "The remaining notes are on the crystal's structure and ground state.", "In r²SCAN+rVV10, a gap as narrow as this crystal's is often half the real one, or less."]}, "run_times": {"this_property": ["r²SCAN+rVV10 single point with electric field gradients (16 atoms, 144 k-points, spin-polarised): 1.8 min on 16 vCPUs (Intel Xeon)."]}}